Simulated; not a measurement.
{"material": "A free film of non-polar orthorhombic (Pbcn) HfO2 with (001) faces, 4 layers of cations thick, at its crystal's own lattice, bare", "series": ["A free film of HfO2 with faces that come from the fluorite cube's {100}, 4 layers of cations thick, at its crystal's own lattice, bare. What changes is the phase and its face.", "A free film of non-polar orthorhombic (Pbcn) HfO2 with (001) faces, at its crystal's own lattice, bare. What changes is the thickness.", "A free film of a compound in the phase non-polar orthorhombic (Pbcn) with (001) faces, 4 layers of cations thick, at its crystal's own lattice, bare. What changes is the compound."], "method": "Plane-wave PAW DFT in VASP 6.6.1, with static nuclei and a 600 eV cutoff, on a neutral periodic film of Hf8O16 with 14 Å of vacuum and a dipole correction. It was cut from the crystal's r²SCAN+rVV10 structure (indexed on a cell of 4.899, 5.708 and 5.204 Å at 90.0°, 90.0° and 90.0°), with a face of 4.899 × 5.708 Å at 90.0°. Energies are on a 2×2 k-mesh that is shifted off Γ. Levels are on a 2×2 one with Γ, which can miss a band's edge, and so are HSE06's energies, as differences from r²SCAN+rVV10's. One-shot HSE06 is HSE06's energy and levels on r²SCAN+rVV10's orbitals, without self-consistency. There is no vibrational energy, substrate or electrode. The learned potential PET-MAD, with an electrostatic term of ours, relaxed 183 arrangements of a face on 1 cut between the layers of cations, with the inside held, and then 10 whole films. It also relaxed 5 starts made from the forms that like films take at another thickness or strain, in a smaller cell or in a like compound. With steps from PET-MAD, r²SCAN+rVV10 relaxed 1 structure. No larger cell was searched, and no other phase unless this film or a like one fell into it. Every atom was free, with no symmetry. The other functionals' values are single points on that structure and on its crystal's. By our own marks, a film keeps its phase if at most a twentieth of its middle layers' bonds break, as few are new, and as vectors they lie within 0.35 Å of the crystal's on average. A bond that moves by over 1.2 Å counts as broken.", "known_errors": ["r²SCAN+rVV10's bare surface energies, as means over Wulff shapes, against 17 measured on oxides, nearly all by calorimetry on powders: 28% off on average (our mark is 25%), and 7 are too large in size; the changes between them are 79% off (mark 50%), and 37 of 49 go the right way. This missed our marks. The measurements disagree too: monoclinic ZrO2 has 3.45 J/m² by its heat of solution (Radha et al., 2009), and 1.93 by that of adsorbing water (Drazin and Castro, 2015).", "r²SCAN+rVV10's shifts of the outer atoms, against 18 from diffraction on TiO2, Al2O3, MgO and ZnO: 64% off on average (our mark is 40%), and 12 are too large in size; 16 of 18 have the right sign. This missed our marks.", "The crystals' ionisation energies in HSE06, one-shot or self-consistent, against 9 from photoemission on oxides and GaN: 7% off on average (our mark is 10%), and 3 are too large in size; the changes between them are 71% off (mark 50%), and 24 of 27 go the right way. This missed our marks.", "A search with twice the effort, from another seed, found a lower form, by over 0.02 J/m², in 0 of 40 bare films that keep their phase. The largest gain was 0.00 J/m², or 0% of their mean surface energy.", "The records give the forms so found, but a film with no such start may have missed as much.", "In PBEsol, Quantum ESPRESSO's energies for each area differ from VASP's by 1.1% on average, in 82 of our bare films.", "On average over the 348 of our bare HfO2 films that had both, one-shot HSE06 differs from self-consistent HSE06 by 0.3% in the energy for each area, +0.05 eV (+0.6%) in the ionisation energy and +0.13 eV (+2.5%) in the gap.", "Another code, our DFT code, with its own PAW files, puts the polar, antipolar and tetragonal crystals' r²SCAN+rVV10 energies over the monoclinic's within 2.1 meV per cation of VASP's, and within 3.5%."], "thickness_at_the_crystal's_density_nm": 1.04, "r²SCAN+rVV10_phase": "Of the 36 bonds that its middle has as cut, it has broken 0, and it has made 0 new. As vectors they lie 0.17 Å from the crystal's. The coordination there is 5.8. So it keeps its phase.", "energies": {"about": "The film's energy over that of its crystal, for the area of its two faces, so it's their mean.", "surface_energy_J_per_m2": {"r²SCAN+rVV10": 2.006, "r²SCAN": 1.784, "PBEsol": 1.654, "LDA": 1.857, "one-shot HSE06": 1.639, "HSE06": 1.634, "spread_as_percent_of_the_main_value": 19}, "the_compound's_usual_phase": "monoclinic (P2₁/c)", "the_film's_energy_over_that_phase's_crystal_meV_per_cation": {"r²SCAN+rVV10": 996.0, "r²SCAN": 871.3, "PBEsol": 854.9, "LDA": 995.2, "one-shot HSE06": 780.5, "HSE06": 778.5}, "its_own_crystal's_part_of_that_meV_per_cation": {"r²SCAN+rVV10": 120.4, "r²SCAN": 92.7, "PBEsol": 133.1, "LDA": 184.9, "one-shot HSE06": 65.4, "HSE06": 65.5}}, "r²SCAN+rVV10_stress": {"about": "The film's stress beyond its crystal's, as the mean of its two faces. It's positive where a face would shrink, and x is along the cell's first axis.", "surface_stress_N_per_m": {"xx": 1.08, "yy": -1.2, "xy": -0.01}}, "levels_eV": {"the_top's_vacuum_over_the_bottom's": {"r²SCAN+rVV10": 0.0, "r²SCAN": 0.0, "PBEsol": 0.0, "LDA": 0.0, "HSE06": 0.0}, "about_the_edges": "Against the vacuum beside each face. The film's own edges are its last filled and first empty levels, wherever in the film they lie. The crystal's edges are those of the bulk, placed by the mean potential at the middle layers' cations, so they leave out surface states and confinement.", "the_film's_own_edges": {"r²SCAN+rVV10": {"top": {"ionisation_energy": 6.89, "electron_affinity": 2.85}, "bottom": {"ionisation_energy": 6.89, "electron_affinity": 2.84}, "gap": 4.05}, "one-shot HSE06": {"top": {"ionisation_energy": 7.65, "electron_affinity": 2.49}, "bottom": {"ionisation_energy": 7.65, "electron_affinity": 2.49}, "gap": 5.16}, "HSE06": {"top": {"ionisation_energy": 7.61, "electron_affinity": 2.56}, "bottom": {"ionisation_energy": 7.61, "electron_affinity": 2.56}, "gap": 5.06}}, "the_crystal's_edges": {"r²SCAN+rVV10": {"top": {"ionisation_energy": 7.69, "electron_affinity": 2.32}, "bottom": {"ionisation_energy": 7.69, "electron_affinity": 2.32}, "gap": 5.38}, "one-shot HSE06": {"top": {"ionisation_energy": 8.44, "electron_affinity": 1.85}, "bottom": {"ionisation_energy": 8.44, "electron_affinity": 1.84}, "gap": 6.6}, "HSE06": {"top": {"ionisation_energy": 8.43, "electron_affinity": 1.95}, "bottom": {"ionisation_energy": 8.43, "electron_affinity": 1.95}, "gap": 6.48}}}, "r²SCAN+rVV10_structure": {"about": "Coordinations are Hoppe's effective ones, with their weighted bond lengths. An anion's charge is Bader's, with its hydrogens'. A face's anions are those down to 1.2 Å under its outer layer of cations.", "space_group_within_0.05_A": "P2_1/c", "its_cut_leaves_two_like_faces": true, "the_crystal": {"coordination": 5.9, "bond_A": 2.081, "bader_charge_e": 2.67, "anions": ["8 O on 3 cations at 2.09 Å, -1.33 e"]}, "layers_of_cations_from_the_top": {"coordination": [4.6, 5.8, 5.8, 4.6], "bond_A": [2.018, 2.077, 2.077, 2.018], "bader_charge_e": [2.59, 2.66, 2.66, 2.59]}, "spacings_between_them_A": [2.55, 2.65, 2.55], "their_changes_from_the_crystal's_percent": [-2.0, 1.8, -2.0], "each_face's_anions_and_any_foreign_ones_inside": {"top": ["2 O on 2 cations at 1.96 Å, -1.26 e", "2 O on 3 cations at 2.13 Å, -1.36 e"], "bottom": ["2 O on 2 cations at 1.96 Å, -1.26 e", "2 O on 3 cations at 2.13 Å, -1.36 e"]}, "cell_A": [[4.899, 0.0, 0.0], [0.0, 5.708, 0.0], [0.0, 0.0, 23.5]], "fractional_positions": {"O": "0.2340 0.5716 0.7021; 0.2599 0.0714 0.7020; 0.7812 0.1131 0.6323; 0.7126 0.6129 0.6323; 0.2753 0.3776 0.5905; 0.2179 0.8775 0.5904; 0.7206 0.3902 0.5168; 0.7726 0.8903 0.5168; 0.2208 0.1073 0.4832; 0.2727 0.6073 0.4832; 0.7756 0.1202 0.4096; 0.7181 0.6200 0.4096; 0.2810 0.3846 0.3677; 0.2123 0.8845 0.3677; 0.7335 0.9262 0.2980; 0.7596 0.4261 0.2979", "Hf": "0.4553 0.3273 0.6649; 0.0382 0.8270 0.6649; 0.9781 0.1697 0.5564; 0.5154 0.6697 0.5564; 0.4781 0.3279 0.4436; 0.0154 0.8279 0.4436; 0.9553 0.1706 0.3351; 0.5382 0.6703 0.3351"}}, "run_times": ["a crystal's r²SCAN+rVV10 relaxation in VASP, with steps from PET-MAD, 3 runs (12 to 24 atoms): 415 to 482 s each on 16 vCPUs (AMD EPYC).", "a search of the faces with the learned potential PET-MAD, 2 runs (24 atoms): 119 to 158 s each on 16 vCPUs (AMD EPYC, Intel Xeon).", "a film's r²SCAN+rVV10 relaxation in VASP, with steps from PET-MAD (24 atoms): 240 s on 16 vCPUs (AMD EPYC).", "relaxations with the learned potential PET-MAD, 2 runs (24 atoms): 29 to 36 s each on 8 vCPUs (AMD EPYC, Intel Xeon).", "a film's single points in VASP, in r²SCAN+rVV10, r²SCAN, PBEsol and the LDA, with Bader's charges by critic2 (24 atoms): 376 s on 16 vCPUs (Intel Xeon).", "a film's one-shot HSE06 single point in VASP, after one in r²SCAN+rVV10 (24 atoms): 156 s on 16 vCPUs (AMD EPYC).", "a film's HSE06 single point in VASP, after one in r²SCAN+rVV10 (24 atoms): 692 s on 16 vCPUs (Intel Xeon).", "a crystal's single points in VASP, in r²SCAN+rVV10, r²SCAN, PBEsol and the LDA, with Bader's charges by critic2 (12 atoms): 202 s on 8 vCPUs (AMD EPYC).", "a crystal's one-shot HSE06 single point in VASP, after one in r²SCAN+rVV10, 3 runs (12 atoms): 113 to 192 s each on 8 vCPUs (AMD EPYC).", "a crystal's HSE06 single point in VASP, after one in r²SCAN+rVV10 (12 atoms): 413 s on 16 vCPUs (Intel Xeon).", "a crystal's single points in VASP, in r²SCAN+rVV10, r²SCAN, PBEsol and the LDA, with Bader's charges by critic2, 2 runs (12 atoms): 176 to 228 s each on 16 vCPUs (AMD EPYC).", "a crystal's HSE06 single point in VASP, after one in r²SCAN+rVV10, 2 runs (12 atoms): 583 to 905 s each on 32 vCPUs (AMD EPYC).", "a crystal's r²SCAN+rVV10 relaxation in VASP, with steps from PET-MAD, 6 runs (12 atoms): 264 to 519 s each on 8 vCPUs (AMD EPYC)."]}